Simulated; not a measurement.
{"formula": "CsRb2Br3", "space_group": "P-3m1", "property": "effective masses", "method": {"name": "r²SCAN+rVV10 without spin–orbit coupling or phonons, as the bare bands' conductivity masses, averaged over each edge's carriers at 300 K", "program": "The DFT code and BoltzTraP2 26.3.1", "known_error": "We have no test on bands as narrow as its holes', whose masses depend strongly on the functional, and whose real carriers often hop as small polarons, while in our tests the electrons' masses of 12 semiconductors were 8% off HSE06's."}, "notes": ["A carrier's mass is the harmonic mean over directions.", "The distance to the next band is the least at one k-point, among the states within 0.1 eV of the edge.", "The remaining notes are on the crystal's structure and ground state.", "The gap of a halide in r²SCAN+rVV10 is typically 25 to 35% too narrow, by our tests."], "values": {"electron_mass_mₑ": 0.39, "electron_masses_by_direction_mₑ": {"in the ab plane": 0.38, "along c": 0.39}, "electron_density_of_states_mass_mₑ": 0.38, "effective_density_of_conduction_states_at_300_K_per_cm3": 5.9e+18, "conduction_bottom_at": "Γ", "distance_to_the_next_conduction_band_eV": 1.28, "hole_mass_mₑ": 3.5, "hole_masses_by_direction_mₑ": {"in the ab plane": 3.3, "along c": 3.9}, "hole_density_of_states_mass_mₑ": 6.9, "effective_density_of_valence_states_at_300_K_per_cm3": 4.5e+20, "valence_top_at": "Γ", "distance_to_the_next_valence_band_eV": 0.0}, "structure": {"cell": {"a": 4.917, "c": 12.129}, "sites": [["Cs", "1a", 0, 0, 0], ["Rb", "2d", "1/3", "2/3", 0.3403], ["Br", "1b", 0, 0, 0.5], ["Br", "2d", "1/3", "2/3", 0.8191]], "relaxed_in": "r²SCAN+rVV10", "starting_structure": "a calculated one from the Open Quantum Materials Database"}, "ground_state": {"method": "r²SCAN+rVV10", "program": "dft", "energy_above_hull_meV_per_atom": 19, "magnetic_order": "none"}, "run_times": {"this_property": ["r²SCAN+rVV10 single point with band energies, 2 runs (6 atoms, 50 k-points): 6 s (bands at 31 k-points) and 11 s (bands at 32 k-points) on 4 vCPUs (AMD EPYC).", "r²SCAN+rVV10 single point with band energies, 4 runs (6 atoms, 50 k-points): from 7 s (bands at 139 k-points) to 9 s (bands at 320 k-points) on 16 vCPUs (AMD EPYC), summing to 32 s.", "BoltzTraP2, band interpolation and Boltzmann transport (6 atoms, 9 bands, 427 irreducible k-points): 12 s on 4 vCPUs (Intel Xeon).", "Together these used 10 vCPU-minutes."]}}